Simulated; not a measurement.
{"formula": "BaSrZrO4", "space_group": "I4mm", "property": "band gap", "method": {"name": "HSE06, without phonons or spin–orbit coupling, but for the values that name the coupling", "program": "dft"}, "notes": ["Coordinates of k are in the reciprocal axes of the conventional cell."], "values": {"band_gap_eV": 4.7, "gap_type": "indirect", "valence_top_at": "zone-boundary point k = (0.5, 0.5, 0)", "conduction_bottom_at": "Γ", "least_direct_gap_eV": 4.85, "least_direct_gap_at": "Γ", "band_gap_with_spin_orbit_eV": 4.69}, "structure": {"cell": {"a": 4.159, "c": 13.121}, "sites": [["Ba", "2a", 0, 0, 0], ["Sr", "2a", 0, 0, 0.2942], ["Zr", "2a", 0, 0, 0.6505], ["O", "2a", 0, 0, 0.4868], ["O", "2a", 0, 0, 0.8095], ["O", "4b", 0, 0.5, 0.1544]], "relaxed_in": "r²SCAN", "starting_structure": "a calculated one from the Alexandria database"}, "ground_state": {"method": "r²SCAN", "program": "dft", "energy_above_hull_meV_per_atom": 48, "band_gap_eV": 3.74, "magnetic_order": "none"}, "notes_on_the_results": {"notes": ["The gap with spin–orbit coupling is HSE06's, less the 0.01 eV that the coupling takes from the gap in r²SCAN on this structure."], "on_the_method": {"known_error": "In our tests on crystals other than halides to which it gave 4 to 6 eV, HSE06 missed 14 measured band gaps by 0.4 eV on average, nearly always too narrow, and 28 edges of absorption by as much, either way."}}, "run_times": {"this_property": ["HSE06 single point with band energies (7 atoms, 75 k-points, bands at 6 k-points): 16 s on 16 vCPUs (AMD EPYC).", "r²SCAN+SOC single point with band energies (7 atoms, 100 k-points, with a search for the band edges over many further k-points): 15 s on 16 vCPUs (AMD EPYC).", "Together these used 8.3 vCPU-minutes.", "Of these, the runs added for a study of the band edges with spin–orbit coupling (methods run: r²SCAN+SOC) used 4.0 vCPU-minutes.", "A calculation may also rest on runs that weren't added for it."]}}